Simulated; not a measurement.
{"material": "amorphous SiO₂/largely crystalline HfO₂ with an oxide layer of Hg, at 10.9×10¹⁴ cations/cm²", "family": "thinner and thicker dipole layers between amorphous silica and largely crystalline hafnia", "design": {"dopant": "Hg", "codopant": null, "share": 50, "cations": 12}, "added_cations_1e14_per_cm2": {"Hg": 10.88}, "method": "Learned potentials made this structure. NEP89 quenched the two films, and PET-MAD relaxed them, and then, with every mass set to 25 u, melted the middle of the stack at 5000 K, held it at 3200 K for 4.5 ps, cooled it to 1400 K in 9 ps and then to 100 K, and relaxed it. r²SCAN at 500 eV (PAW, Γ point, dipole correction) then relaxed it for up to 12 steps, towards 0.12 eV/Å. Atoms tagged 0 stayed where the potentials put them, and those tagged 2 moved as one body. The undoped stacks' and crystalline oxides' values were calculated beforehand in the DFT code, with the same PAW files. A threshold shift is the vacuum step of a blank, which is the same stack with a layer of HfO₂, less this stack's. The blank's layer has as many cations as this one. What HSE06 adds to the blank is taken from a blank with eight. No cell was tested for whether bonds still join the silica to the hafnia.", "check_against_measurements": "At this dose the method failed its check. With La, Al and Y, mean shifts from the blank were 0.37 V off, where predicting no shift gives 0.29, though the three came out in the measured order. From the stack with no layer, which wasn't the check's zero, they were 0.20 V off. The measured values were interpolated or scaled from other doses, and the other elements and quantities are unchecked at this one. No measured shift was compared for Hg.", "limits": "There is no silicon channel, gate metal or fixed charge, and the layer was put at the interface by hand. The potentials have no explicit long-range electrostatics. PET-MAD's energies favour large dipoles more than r²SCAN's do, so it probably exaggerates differences between layers. The slab's free faces can set its gap. The melt's height is fixed by an assumed volume for each oxide, which the added thickness mostly repeats.", "note": "This is one small glass. Its step scatters from glass to glass by 0.6 to 1.2 V, depending on the layer, so only the mean of many is a prediction. A state's shares are as the DFT code divides it among the atoms, and another division would give other shares.", "zero_of_the_shifts": "The blank only adds HfO₂ to HfO₂, which should shift nothing, yet its vacuum step lies 0.41 ± 0.05 V from that of the stack with no layer, for an unknown cause. So the zero of these shifts is unsure by about that much, and those from the blank were mostly more negative than the measured ones.", "left_out_of_the_mean_because": "the gap was under 0.2 eV", "r2SCAN": {"vacuum_step_hafnia_less_silica_eV": -1.151, "slab_gap_eV": 0.038, "highest_filled_state_shares": {"O": 0.93, "Si": 0.0, "Hf": 0.04, "Hg": 0.03}, "lowest_empty_state_shares": {"O": 0.74, "Si": 0.01, "Hf": 0.02, "Hg": 0.23}, "threshold_shift_V": -0.694, "largest_force_left_eV_per_angstrom": 0.5, "dopants": {"Hg": {"effective_coordination_number": 2.42, "oxygen_bond_angstrom": 2.111, "share_of_its_oxygens_on_Si": 0.4, "share_of_its_oxygens_on_Hf": 0.5}}, "Si_O_Si_bridges": 44, "oxygens_on_one_Si": 8, "O_O_bonds": 0}, "structure_from_the_learned_potentials": {"cell_angstrom": [10.5, 10.5, 30.0], "elements": "O O Si O O O O Si Si O O Si O O O Si O O Si Si Si O O Si O O O Si O O Si Si O O O O O Si Si O O O Si Si O O Si O O Si O O O O O O O O O Si O Si Si O O O O Si Si O O Si O Hf O Hf O Hf Hf O O Hf Hf O O O O Hf O O O O O O O Hf O Hf O Hf O Hf O O Hf O O Hf O O O Hf O Hf O O O O O Hf O O O Hf O O O O Hf Hf O Hf Hf Hf O O O Hf O O O O O Hf O O O O Hg Hg O Hg Hg O Hg O O Hg O Hg Hg Hg O O Hg Hg Hg O", "tags": "011101000101001110010010000011001100010010101110111010100001101011110111112211121121222211222112111112122111222222221111121112121221121222211222111111111111111111111111", "positions_angstrom": [[2.293, 9.936, 7.047], [8.062, 0.573, 9.487], [5.817, 7.358, 12.069], [3.297, 5.102, 10.729], [10.026, 10.475, 7.252], [9.936, 6.429, 12.001], [7.614, 9.796, 5.943], [3.198, 8.731, 6.453], [0.568, 2.601, 8.52], [4.324, 0.779, 12.371], [9.346, 1.275, 5.155], [5.568, 10.289, 12.057], [1.461, 1.271, 8.528], [9.196, 4.045, 5.287], [8.109, 2.309, 19.183], [6.545, 5.899, 9.614], [7.459, 7.476, 12.288], [6.15, 9.936, 8.099], [1.002, 10.329, 7.947], [6.99, 3.726, 11.572], [3.392, 6.002, 7.329], [3.493, 7.612, 7.606], [7.908, 4.89, 12.263], [0.441, 7.893, 5.652], [5.853, 1.203, 6.137], [0.282, 7.858, 7.294], [1.754, 5.787, 7.395], [6.083, 5.442, 6.594], [8.087, 6.312, 10.025], [5.696, 0.078, 10.474], [0.398, 6.431, 8.104], [9.341, 2.633, 6.076], [6.407, 4.356, 10.166], [3.446, 2.528, 10.388], [2.081, 8.043, 5.38], [0.166, 2.857, 6.978], [4.703, 9.292, 5.971], [3.076, 3.996, 9.618], [6.062, 10.117, 6.482], [10.09, 9.16, 5.071], [2.036, 6.862, 12.092], [6.029, 2.026, 8.598], [3.092, 1.503, 11.629], [9.2, 10.286, 5.847], [0.776, 9.522, 9.317], [1.544, 3.75, 9.108], [0.695, 10.112, 10.825], [9.614, 5.577, 7.509], [7.04, 1.12, 16.084], [2.868, 2.285, 14.568], [9.754, 2.602, 9.441], [6.267, 6.156, 8.037], [5.321, 6.342, 13.237], [4.55, 5.86, 6.128], [5.05, 8.753, 12.238], [10.116, 6.56, 5.141], [7.469, 5.895, 5.821], [5.995, 3.833, 6.598], [8.076, 2.392, 7.056], [6.478, 0.558, 9.199], [6.834, 0.053, 12.965], [9.087, 5.544, 5.932], [8.943, 1.576, 10.387], [3.85, 4.76, 8.299], [0.391, 8.752, 11.613], [2.471, 2.256, 12.951], [5.593, 6.83, 10.544], [0.688, 7.183, 11.293], [6.465, 2.39, 7.08], [9.758, 8.841, 17.332], [0.598, 6.701, 9.696], [8.397, 6.306, 11.633], [6.341, 7.302, 20.994], [8.094, 0.909, 20.771], [4.601, 0.642, 22.919], [8.093, 1.904, 24.498], [2.838, 10.012, 21.235], [1.09, 6.212, 20.774], [2.842, 3.522, 19.518], [6.339, 3.055, 24.927], [2.832, 4.766, 21.261], [6.308, 8.78, 19.534], [9.839, 4.49, 23.396], [9.834, 10.019, 21.225], [4.6, 5.892, 22.914], [9.846, 0.613, 24.872], [1.09, 0.647, 22.915], [4.595, 7.151, 24.495], [8.082, 4.816, 19.352], [9.825, 4.763, 21.272], [9.848, 8.305, 24.925], [8.096, 8.62, 23.112], [4.598, 8.619, 23.107], [8.008, 7.468, 19.066], [1.123, 7.602, 19.224], [4.594, 1.904, 24.498], [6.341, 4.76, 21.257], [4.559, 6.189, 20.786], [6.334, 10.006, 21.264], [9.822, 3.548, 19.604], [6.352, 2.055, 20.996], [1.09, 1.905, 24.497], [4.138, 1.458, 15.183], [1.09, 3.371, 23.106], [1.092, 7.155, 24.492], [2.863, 2.038, 20.963], [1.079, 4.821, 19.343], [6.33, 3.565, 19.509], [6.35, 0.614, 24.87], [4.593, 3.366, 23.103], [2.842, 5.862, 24.858], [9.846, 9.742, 23.399], [8.089, 5.897, 22.915], [2.841, 4.485, 23.393], [8.09, 3.37, 23.108], [1.084, 5.895, 22.912], [4.543, 7.602, 19.225], [4.574, 4.787, 19.365], [2.885, 9.27, 17.471], [9.896, 8.781, 19.395], [2.831, 7.294, 21.044], [2.843, 8.302, 24.924], [4.635, 10.124, 19.334], [4.616, 0.961, 20.814], [9.808, 2.064, 21.052], [6.344, 5.862, 24.871], [9.79, 7.292, 20.905], [6.343, 8.304, 24.929], [2.796, 8.796, 19.527], [6.349, 9.737, 23.401], [8.101, 0.647, 22.917], [1.056, 0.946, 20.773], [8.068, 6.18, 20.802], [6.342, 4.489, 23.398], [1.021, 2.345, 19.226], [9.841, 3.056, 24.925], [2.843, 0.613, 24.866], [8.095, 7.152, 24.499], [2.842, 3.054, 24.923], [6.388, 3.98, 17.405], [8.047, 10.012, 19.322], [1.095, 8.622, 23.101], [9.84, 5.863, 24.868], [2.846, 9.738, 23.398], [1.492, 1.827, 15.344], [3.33, 6.577, 15.825], [6.134, 9.06, 17.362], [1.043, 10.112, 19.298], [1.052, 3.919, 16.827], [3.704, 4.564, 12.636], [3.28, 3.906, 14.666], [8.331, 10.042, 16.631], [6.731, 6.257, 14.863], [10.02, 0.673, 11.172], [8.261, 2.695, 16.658], [2.085, 0.334, 11.182], [2.924, 3.523, 17.446], [4.664, 7.892, 16.564], [5.834, 3.33, 12.617], [4.72, 4.176, 16.269], [7.904, 6.436, 17.172], [6.28, 1.838, 14.114], [7.961, 2.452, 11.314], [9.583, 4.102, 17.313], [4.953, 0.701, 17.271], [2.595, 6.94, 14.016], [1.882, 0.223, 16.568], [4.651, 2.258, 19.108]]}, "structure_after_r2SCAN": {"cell_angstrom": [10.5, 10.5, 30.0], "elements": "O O Si O O O O Si Si O O Si O O O Si O O Si Si Si O O Si O O O Si O O Si Si O O O O O Si Si O O O Si Si O O Si O O Si O O O O O O O O O Si O Si Si O O O O Si Si O O Si O Hf O Hf O Hf Hf O O Hf Hf O O O O Hf O O O O O O O Hf O Hf O Hf O Hf O O Hf O O Hf O O O Hf O Hf O O O O O Hf O O O Hf O O O O Hf Hf O Hf Hf Hf O O O Hf O O O O O Hf O O O O Hg Hg O Hg Hg O Hg O O Hg O Hg Hg Hg O O Hg Hg Hg O", "tags": "011101000101001110010010000011001100010010101110111010100001101011110111112211121121222211222112111112122111222222221111121112121221121222211222111111111111111111111111", "positions_angstrom": [[2.293, 9.936, 7.047], [8.056, 0.565, 9.458], [5.787, 7.454, 12.048], [3.322, 5.19, 10.639], [10.026, 10.475, 7.252], [9.906, 6.4, 12.021], [7.614, 9.796, 5.943], [3.198, 8.731, 6.453], [0.568, 2.601, 8.52], [4.135, 0.864, 12.43], [9.346, 1.275, 5.155], [5.476, 10.494, 12.151], [1.461, 1.271, 8.528], [9.196, 4.045, 5.287], [7.461, 3.535, 19.12], [6.54, 5.978, 9.606], [7.425, 7.48, 12.339], [6.15, 9.936, 8.099], [1.002, 10.329, 7.947], [6.911, 3.755, 11.456], [3.392, 6.002, 7.329], [3.493, 7.612, 7.606], [7.802, 4.883, 12.244], [0.441, 7.893, 5.652], [5.853, 1.203, 6.137], [0.282, 7.858, 7.294], [1.754, 5.787, 7.395], [6.083, 5.442, 6.594], [8.07, 6.374, 10.061], [5.728, 0.244, 10.572], [0.398, 6.431, 8.104], [9.341, 2.633, 6.076], [6.39, 4.418, 10.062], [3.347, 2.575, 10.417], [2.081, 8.043, 5.38], [0.166, 2.857, 6.978], [4.703, 9.292, 5.971], [3.05, 4.021, 9.595], [6.062, 10.117, 6.482], [10.09, 9.16, 5.071], [2.004, 7.046, 11.964], [6.029, 2.026, 8.598], [2.922, 1.581, 11.654], [9.2, 10.286, 5.847], [0.752, 9.541, 9.328], [1.515, 3.778, 9.102], [0.592, 10.133, 10.828], [9.614, 5.577, 7.509], [6.32, 2.059, 16.097], [2.269, 2.682, 14.488], [9.748, 2.611, 9.434], [6.267, 6.156, 8.037], [5.163, 6.477, 13.195], [4.55, 5.86, 6.128], [5.138, 8.904, 12.283], [10.116, 6.56, 5.141], [7.469, 5.895, 5.821], [5.995, 3.833, 6.598], [8.076, 2.392, 7.056], [6.463, 0.566, 9.208], [6.578, 0.41, 13.226], [9.087, 5.544, 5.932], [8.896, 1.605, 10.354], [3.85, 4.76, 8.299], [0.19, 8.778, 11.593], [2.168, 2.401, 12.869], [5.589, 6.936, 10.522], [0.577, 7.234, 11.252], [6.465, 2.39, 7.08], [9.353, 10.141, 17.214], [0.535, 6.708, 9.692], [8.349, 6.302, 11.671], [5.781, 8.521, 20.882], [7.47, 2.138, 20.682], [3.982, 1.875, 22.817], [7.474, 3.137, 24.396], [2.268, 11.235, 21.105], [0.474, 7.385, 20.675], [2.233, 4.723, 19.454], [5.72, 4.288, 24.825], [2.224, 5.988, 21.137], [5.749, 9.975, 19.439], [9.22, 5.722, 23.294], [9.237, 11.236, 21.109], [3.981, 7.125, 22.812], [9.227, 1.846, 24.77], [0.47, 1.88, 22.813], [3.976, 8.384, 24.393], [7.475, 6.065, 19.198], [9.2, 5.984, 21.149], [9.229, 9.538, 24.823], [7.477, 9.853, 23.01], [3.978, 9.852, 23.005], [7.509, 8.729, 18.983], [0.472, 8.798, 19.161], [3.974, 3.137, 24.396], [5.728, 5.989, 21.137], [3.974, 7.4, 20.688], [5.684, 11.231, 21.115], [9.218, 4.741, 19.501], [5.743, 3.276, 20.945], [0.471, 3.138, 24.395], [3.508, 1.861, 15.145], [0.47, 4.604, 23.004], [0.473, 8.388, 24.39], [2.217, 3.268, 20.912], [0.445, 6.017, 19.203], [5.694, 4.749, 19.46], [5.73, 1.847, 24.768], [3.973, 4.599, 23.001], [2.223, 7.095, 24.755], [9.226, 10.974, 23.297], [7.469, 7.13, 22.813], [2.222, 5.718, 23.291], [7.471, 4.603, 23.006], [0.465, 7.128, 22.81], [3.977, 8.84, 19.172], [3.958, 6.048, 19.208], [2.259, 10.042, 17.34], [9.281, 9.99, 19.415], [2.221, 8.49, 20.932], [2.224, 9.535, 24.821], [4.027, 11.393, 19.106], [3.985, 2.184, 20.718], [9.2, 3.272, 20.941], [5.724, 7.095, 24.769], [9.194, 8.525, 20.887], [5.724, 9.537, 24.827], [2.176, 9.937, 19.448], [5.729, 10.97, 23.299], [7.482, 1.88, 22.815], [0.464, 2.153, 20.679], [7.49, 7.39, 20.718], [5.722, 5.722, 23.296], [0.417, 3.539, 19.132], [9.221, 4.289, 24.823], [2.224, 1.846, 24.764], [7.475, 8.385, 24.397], [2.223, 4.286, 24.821], [5.739, 5.001, 17.293], [7.466, 11.252, 19.194], [0.476, 9.854, 22.999], [9.22, 7.096, 24.765], [2.227, 10.97, 23.296], [0.84, 2.46, 15.223], [3.08, 7.277, 15.75], [5.591, 10.04, 17.279], [0.475, 11.305, 19.176], [0.401, 4.674, 16.671], [3.255, 4.815, 12.583], [2.723, 4.308, 14.531], [7.604, 10.928, 16.568], [6.362, 6.879, 14.906], [9.939, 0.71, 11.191], [7.573, 3.602, 16.656], [1.974, 0.35, 11.232], [2.281, 4.507, 17.34], [4.22, 8.743, 16.526], [5.609, 3.359, 12.323], [4.064, 4.884, 16.179], [7.372, 7.421, 17.2], [5.965, 2.411, 14.095], [7.887, 2.482, 11.25], [8.963, 4.981, 17.197], [3.846, 1.54, 17.12], [2.484, 7.424, 13.871], [0.69, 0.72, 16.501], [4.004, 3.546, 19.149]]}, "run_times": ["melt and quench of 2 cells with the learned potential PET-MAD, 64 runs (168 atoms): 2,185 to 7,542 s each on 4 vCPUs (AMD EPYC, Intel Xeon).", "r²SCAN relaxation, 117 runs (168 atoms): 182 to 1,627 s each on 16 vCPUs (AMD EPYC, Intel Xeon).", "HSE06 single point, 3 runs (168 atoms): 560 to 1,955 s each on 16 vCPUs (AMD EPYC, Intel Xeon)."]}